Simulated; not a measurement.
{"formula": "SrAg2SnSe3S", "space_group": "P1", "property": "surface energy and band edges", "of": {"face": "(0 0 1)", "terminations": ["half a plane of Sr, with Se at 0.62 Å and Ag at 1.69 Å beneath it as cut", "half a plane of Sr, with Se at 0.66 Å and Ag at 1.79 Å beneath it as cut"]}, "method": {"name": "r²SCAN+rVV10 on a slab", "program": "dft"}, "notes": ["The cut leaves half of one plane on each side, and a face that ends in a whole plane can have very different values.", "The slab's two sides differ, so its energy and stress are their means, and any pair of numbers is in the order of the terminations.", "The slab is bare and stoichiometric. A learned potential (PET-OMat) chose its cut and starting positions, from which r²SCAN+rVV10 relaxed it, with its middle held.", "The values leave out spin–orbit coupling.", "The remaining notes are on the crystal's structure and ground state.", "r²SCAN+rVV10 puts Cu's and Ag's filled d levels too high, so such a compound's gap is typically 0.6 to 1.1 eV too narrow, and can close."], "caution": "Some of these results are doubtful; see the notes after them.", "values": {"mean_surface_energy_J_per_m2": null, "ionisation_energy_eV": null, "electron_affinity_eV": null}, "structure": {"cell": {"a": 6.435, "b": 6.463, "c": 6.484, "alpha": 104.26, "beta": 111.33, "gamma": 113.18}, "sites": [["Ag", "1a", 0, 0, 0], ["Ag", "1a", 0.0037, 0.6145, 0.647], ["Sr", "1a", 0.5048, 0.8215, 0.3325], ["Sn", "1a", 0.4916, 0.3194, 0.8288], ["Se", "1a", 0.4995, 0.9376, 0.854], ["Se", "1a", 0.5004, 0.3449, 0.4483], ["Se", "1a", 0.9067, 0.7069, 0.2103], ["S", "1a", 0.1046, 0.2967, 0.8168]], "relaxed_in": "r²SCAN+rVV10", "starting_structure": "a calculated one from the Open Quantum Materials Database", "slab": {"atoms": 64, "thickness_A": 21.5, "surface_cell": {"a": 7.1, "b": 10.77, "gamma": 89.7}}}, "ground_state": {"method": "r²SCAN+rVV10", "program": "dft", "energy_above_hull_meV_per_atom": 19, "magnetic_order": "none"}, "notes_on_the_results": {"notes": ["More than 3.5 Å below the face, neighbouring atoms move 0.5 Å against each other as the slab relaxes, so it may no longer be a piece of this crystal. So its figures are unreliable, and none is given as a value.", "The cut breaks 7.8 Sr–Se (3.25 to 3.36 Å), 5.2 Ag–Se (2.85 to 2.93 Å) and 2.6 Sr–S (3.25 to 3.36 Å) bonds per nm², for the two new faces together."], "on_the_method": {"known_error": "None applies, since it gives no value."}}, "run_times": {"this_property": ["The learned potential PET-OMat, first guess at the structure, which DFT may not use (8 atoms): 8 s on 4 vCPUs (Intel Xeon).", "The learned potential PET-OMat, screening and relaxations of candidate slabs, 4 runs (at most 128 atoms): from 73 s (1 face) to 3.2 min (13 faces) on 16 vCPUs, summing to 7.8 min.", "r²SCAN+rVV10 single point, 13 runs: from 6 s (8 atoms, 160 k-points) to 1.9 min (64 atoms, 12 k-points, cell with vacuum) on 16 vCPUs, summing to 12 min.", "r²SCAN+rVV10 relaxation in a fixed cell, 4 runs (12 k-points, cell with vacuum): from 30 s (24 atoms, 6 steps) to 6.5 min (64 atoms, 8 steps) on 16 vCPUs, summing to 11 min.", "r²SCAN+rVV10 single point with band energies, 2 runs (cell with vacuum): 2.6 min (40 atoms, 16 k-points, bands at 20 k-points) and 5.6 min (64 atoms, 12 k-points, bands at 17 k-points) on 16 vCPUs (Intel Xeon).", "r²SCAN+rVV10 single point with band energies (8 atoms, 100 k-points, bands at 1 k-point): 31 s on 4 vCPUs (Intel Xeon).", "HSE06 single point with band energies (8 atoms, 100 k-points, bands at 2 k-points): 70 s on 16 vCPUs (AMD EPYC).", "HSE06 single point (8 atoms, 100 k-points): 3.3 min on 16 vCPUs (AMD EPYC).", "HSE06 single point (24 atoms, 9 k-points, cell with vacuum): 2.5 min on 16 vCPUs (Intel Xeon).", "Together these used 12 vCPU-hours.", "These runs were for 4 cuts of its faces together."]}}